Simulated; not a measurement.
{"step": "Ir(hfac)* → Ir(CF3C(O)CC(CF3)O)* + H*", "abbreviations": {"hfac": "hexafluoroacetylacetonate, C5HO2F6"}, "face": "Ir(211)", "about": "Part of a network of reactions for the thermal atomic layer deposition of Ir on itself. The slab was cut from the crystal at rev-vdW-DF2's lattice (a = 3.859 Å), and is 8.5 Å thick, with its lowest 50% of atoms held. It has (111) terraces three atoms wide, between (100) steps. In rev-vdW-DF2's tests of this slab with Cl, CO and an adatom, a finer k-mesh than the energies' moved an energy of adsorption by up to 0.008 eV (0.4%), a wider cell (where the site was the same) by 0.009 eV (0.5%), and more held layers by 0.02 eV (1.2%), where the percentages are of those energies' mean size.", "method": "Plane-wave PAW DFT in our DFT code. rev-vdW-DF2 made the structures and vibrations, from starts that learned potentials proposed, and r²SCAN+rVV10, optB88-vdW and RPBE are single points on those structures. optB88-vdW is close kin to rev-vdW-DF2, so their agreement shows little, and RPBE has no dispersion, so it binds large fragments too weakly. A star marks what is adsorbed. Each fragment is alone in its cell on a clean face, where a film that grows is crowded and rough. Energies are electronic, with no zero-point energy unless they say so. The slab is Ir120, with its lowest 60 atoms held, in a cell of 1.82 nm² by 27.5 Å, with a dipole correction. Its k-mesh is 2×2 shifted for structures and 2×2 shifted for energies, which are extrapolated from a Gaussian smearing of 0.2 eV. Each energy had a search for lower electronic states. rev-vdW-DF2's also tested for a magnet, and the other methods have spin only where it found one. Wavenumbers are with the slab held still, so by the reduced mass the stretch of a bond to one of its atoms is too low, by up to about half where that atom is much the lighter. Reactants and products are each at their lowest found, and apart, from runs that aren't among those timed here. Atoms count as bonded within 1.22 times the sum of their covalent radii plus 0.1 Å, and hollows of different stacking aren't told apart.", "search": "The learned potential PET-MAD began 18 scans and 40 guesses with the bonds half made, and refined the lowest, which it also tried at 24 other places. Another learned potential climbed from 32 copies of the lowest tops. DFT tried 2 of the lowest paths, and a lower one may exist. Moves between sites and conformers are taken to be faster than the step. One calculator jumped between all these structures, which is the likely cause of any warning on its trajectory's energy.", "known_errors": ["Against 15 barriers of small molecules on Ru, Rh, Ir and NiAl, derived from measurements (three are those of functionals that match molecular beams, one of them RPBE), the mean absolute error was 0.41 eV (46% of the mean size) in rev-vdW-DF2, 0.50 (55%) in r²SCAN+rVV10, 0.35 (39%) in optB88-vdW and 0.16 (18%) in RPBE. On average rev-vdW-DF2 put the 7 from the gas 0.56 eV (77%) too low, the 5 splittings on the surface 0.29 eV (31%) too low and the 3 recombinations 0.28 eV (22%) too high. In rev-vdW-DF2, 29 differences between them of over 0.2 eV (0.87 on average) were 58% off, and 86% had the right sign. So rev-vdW-DF2 missed our pass mark (0.2 eV and 25%, with differences under 50% off and 85% right in sign). RPBE met it. Trends between faces are barely tested. No measured case had a halogen, a precursor or a large ligand, or was on Mo or a silicide.", "In all 26 whole reactions that were checked against tabulated enthalpies (of metal halides, carbonyls and RuO₄), all four methods put the way from the gaseous precursor to the film too far uphill, by a mean 1.6 to 1.9 eV a molecule (47% to 57% of the mean size). Their spread doesn't show this error, and how it's shared among the steps is unknown.", "A random 162 steps were searched again on PET-MAD alone, about three times as hard and from another seed. In rev-vdW-DF2 its top was over 0.1 eV lower (about 14% of a typical barrier) in 24, and that much higher in 11. Only 10 of the lower ones were converged saddles that lead to the products, and those were at most 0.5 eV lower.", "As a test of the program alone, VASP made r²SCAN+rVV10 single points on the same structures for 1099 steps of smaller fragments without spin. Its barriers differed from our DFT code's by a mean 0.004 eV (0.6% of their mean size), and by at most 0.03."], "outcome": "The top is a saddle that was converged on DFT's forces, with a negative curvature along its mode. DFT relaxations from its two sides gave the structures before and after it. Those could stop at 0.05 eV/Å, so either may be a shelf and no true minimum.", "top_above_the_reactants_eV": {"rev-vdW-DF2": 0.64, "r²SCAN+rVV10": 0.72, "optB88-vdW": 0.69, "RPBE": 0.73, "range": "0.09 eV, 13% of their mean size (0.08 eV without RPBE)"}, "reaction_energy_eV": {"rev-vdW-DF2": -0.21, "r²SCAN+rVV10": -0.14, "optB88-vdW": -0.21, "RPBE": -0.29, "range": "0.15 eV, 71% of their mean size (0.07 eV without RPBE)", "signs": "agree"}, "rates": {"about": "By transition-state theory, at kT/h over the highest in free energy of the top and the two sides, with no tunnelling, diffusion or count of equivalent paths. Where two fragments meet, a constant is per site, and is to be multiplied by both coverages. The adsorbate's atoms vibrate harmonically on a rigid slab, with imaginary modes and those under 50 cm⁻¹ raised to that, which understates the entropy of what is loosely bound.", "°C": [200, 300, 400], "forward": {"rev-vdW-DF2_zero_point_change_to_the_top_eV": -0.16, "rev-vdW-DF2_prefactor_over_the_top_at_300_°C_per_s": "1.4e+13", "log10_rate_constant_per_s": {"rev-vdW-DF2": [7.9, 8.9, 9.6], "r²SCAN+rVV10": [7.1, 8.2, 9.0], "optB88-vdW": [7.3, 8.4, 9.2], "RPBE": [7.0, 8.1, 9.0], "range": [0.9, 0.8, 0.6], "range_without_RPBE": [0.8, 0.7, 0.6]}}, "backward": {"rev-vdW-DF2_zero_point_change_to_the_top_eV": -0.03, "rev-vdW-DF2_prefactor_over_the_top_at_300_°C_per_s": "5.6e+12", "log10_rate_constant_per_s": {"rev-vdW-DF2": [4.0, 5.5, 6.6], "r²SCAN+rVV10": [3.8, 5.4, 6.6], "optB88-vdW": [3.4, 5.1, 6.2], "RPBE": [2.2, 4.1, 5.4], "range": [1.8, 1.4, 1.2], "range_without_RPBE": [0.6, 0.4, 0.4]}}}, "in_rev-vdW-DF2": {"apart": {"Ir(hfac)*": "Ir to 5 Ir; C to 1 Ir (×3); O to 1 Ir", "Ir(CF3C(O)CC(CF3)O)*": "Ir to 5 Ir; C to 2 Ir; O to 1 Ir", "H*": "H to 2 Ir"}, "along_the_path": {"before": {"eV_against_the_top_on_the_structures_mesh": -0.15, "parting_C4–H5_Å": 1.16, "bonded": "Ir to 5 Ir; C to 2 Ir; H to 1 Ir; C to 1 Ir; O to 1 Ir"}, "top": {"eV_against_the_top_on_the_structures_mesh": 0.0, "parting_C4–H5_Å": 1.48, "bonded": "Ir to 5 Ir; C to 2 Ir; H to 1 Ir; C to 1 Ir; O to 1 Ir"}, "after": {"eV_against_the_top_on_the_structures_mesh": -0.79, "parting_C4–H5_Å": 2.88, "bonded": "Ir to 5 Ir; C to 2 Ir; H to 2 Ir; C to 1 Ir; O to 1 Ir"}}, "at_the_top": {"bonds_to_the_slab_Å": {"Ir1–Ir(s)": [2.56, 2.57, 2.62, 2.66, 2.75], "C4–Ir(s)": [2.12, 2.14], "H5–Ir(s)": [1.68], "C6–Ir(s)": [2.15], "O7–Ir(s)": [2.07]}, "own_bonds_Å": {"Ir1–O2": 2.07, "O2–C3": 1.26, "C3–C4": 1.46, "C4–C6": 1.49, "C6–O7": 1.34, "C6–C8": 1.53, "C8–F9": 1.35, "C8–F10": 1.36, "C8–F11": 1.35, "C3–C12": 1.54, "C12–F13": 1.34, "C12–F14": 1.35, "C12–F15": 1.35}, "bader_charge_e": -0.66, "bader_charges_e": {"Ir1": 0.23, "O2": -1.02, "C3": 0.85, "C4": -0.23, "C6": 0.61, "O7": -0.96, "C8": 1.77, "F9": -0.63, "F10": -0.63, "F11": -0.61, "C12": 1.79, "F13": -0.61, "F14": -0.62, "F15": -0.62}, "work_function_eV": {"clean": 5.53, "with_it": 5.71}, "d_band_centre_of_the_bonded_atoms_when_clean_eV": -2.11, "largest_move_of_a_slab_atom_Å": 0.18, "wavenumbers_cm-1": "827i 26 31 43 56 66 72 102 123 139 144 169 184 198 208 253 272 303 359 424 466 472 487 498 528 565 571 587 656 682 690 707 758 831 1009 1073 1079 1100 1119 1131 1142 1225 1257 1414 1867", "structure_Å": "Ir1 0.00 0.00 0.78; O2 0.32 -1.42 2.25; C3 -0.24 -2.55 2.38; C4 -1.42 -2.99 1.65; H5 -1.51 -4.47 1.75; C6 -2.84 -2.54 1.81; O7 -3.84 -3.33 1.40; C8 -3.25 -1.70 3.02; F9 -4.33 -0.94 2.75; F10 -2.25 -0.89 3.45; F11 -3.57 -2.52 4.06; C12 0.47 -3.51 3.35; F13 0.98 -2.84 4.39; F14 -0.38 -4.45 3.82; F15 1.49 -4.14 2.72; Ir(s) -0.12 1.48 -1.31; Ir(s) 0.44 -1.25 -1.42; Ir(s) 2.29 0.53 -0.64; Ir(s) -2.35 0.99 0.03; Ir(s) -1.91 -1.65 0.08; Ir(s) -1.20 -4.45 0.10; Ir(s) -3.70 -3.48 -0.66"}}, "notes": ["Whatever has over nine atoms other than H is in a wider cell than the rest. Each energy is taken against its own cell's clean slab."], "run_times": ["a search for a fragment's poses with the learned potential PET-MAD (135 atoms): 1,848 s on 16 vCPUs (AMD EPYC).", "a search for a step's saddles with the learned potential PET-MAD (135 atoms): 1,413 s on 16 vCPUs (AMD EPYC).", "rev-vdW-DF2 search for a saddle and its ends in our DFT code, with the learned potential PET-MAD choosing the steps (135 atoms): 4,234 s on 16 vCPUs (Intel Xeon).", "rev-vdW-DF2 relaxation of a slab in our DFT code (120 atoms): 117 s on 16 vCPUs (AMD EPYC).", "rev-vdW-DF2 single point on a slab in our DFT code, with a search for lower electronic states, 3 runs (120 to 135 atoms): 104 to 791 s each on 16 vCPUs (AMD EPYC, Intel Xeon).", "r²SCAN+rVV10 single point on a slab in our DFT code, with a search for lower electronic states, 2 runs (120 to 135 atoms): 311 to 320 s each on 16 vCPUs (AMD EPYC).", "optB88-vdW single point on a slab in our DFT code, with a search for lower electronic states, 2 runs (120 to 135 atoms): 120 to 131 s each on 16 vCPUs (AMD EPYC, Intel Xeon).", "RPBE single point on a slab in our DFT code, with a search for lower electronic states, 2 runs (120 to 135 atoms): 76 to 82 s each on 16 vCPUs (AMD EPYC).", "searches for saddles and their ends with a learned potential, and not DFT (135 atoms): 28 s on one shared H100.", "rev-vdW-DF2 force constants of an adsorbate by finite differences in our DFT code, 3 runs (135 atoms): 2,085 to 4,213 s each on 16 vCPUs (Intel Xeon)."]}